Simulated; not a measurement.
{"formula": "Sc2GaAl2", "space_group": "P4/mbm", "property": "electric field gradients and quadrupole couplings", "method": {"name": "r²SCAN", "program": "dft", "known_error": "In our tests on 74 crystals, 83 quadrupole couplings of various elements lay typically 10% from the measured ones, and within 25% four times in five, though small ones can be far off."}, "notes": ["The gradients are for atoms at rest. Vzz is the tensor's principal value of largest size. A coupling is the size of eQVzz/h, for the isotope's tabulated quadrupole moment Q (Stone, IAEA, INDC(NDS)-0833, 2021)."], "caution": "Some of these results are doubtful; see the notes after them.", "values": {"sites": {"Sc": {"Vzz_1e21_V_per_m2": -3.56, "asymmetry": 0.37, "isotope": "45Sc", "quadrupole_coupling_size_MHz": 18.9, "highest_NQR_line_MHz": 4.0}, "Ga": {"Vzz_1e21_V_per_m2": 0.51, "asymmetry": 0.0, "isotope": "69Ga", "quadrupole_coupling_size_MHz": 2.09, "highest_NQR_line_MHz": 1.05}, "Al": {"Vzz_1e21_V_per_m2": -2.51, "asymmetry": 0.85, "Vzz_axis": "along c", "isotope": "27Al", "quadrupole_coupling_size_MHz": 8.91, "highest_NQR_line_MHz": 2.41}}}, "structure": {"cell": {"a": 6.641, "c": 4.338}, "sites": [["Sc", "4g", 0.1662, 0.6662, 0], ["Ga", "2b", 0, 0, 0.5], ["Al", "4h", 0.3643, 0.8643, 0.5]], "relaxed_in": "r²SCAN", "starting_structure": "a calculated one from the Alexandria database"}, "ground_state": {"method": "r²SCAN", "program": "dft", "energy_above_hull_meV_per_atom": 109, "magnetic_order": "none"}, "notes_on_the_results": {"notes": ["By Löwdin's projections, Al's p orbital along the axis of Vzz holds 1.01 electrons, and the two across it 0.73 each on average. These counts move charge from anions to cations, so they compare only between sites with like neighbours, and to about 0.03 electron. In our tests such counts followed large changes of a gradient, but not always those of about 10%.", "At Sc and Ga, a coarser mesh of k-points may change the gradient by up to a quarter, or by 0.04 × 10²¹ V/m² where it is small.", "Where the asymmetry is near 1, Vzz's sign and axis say little.", "The remaining notes are on the crystal's structure and ground state.", "Another structure of this formula, one from Alexandria in space group Amm2, lies 71 meV per atom below the crystal."]}, "run_times": {"this_property": ["r²SCAN single point with electric field gradients (10 atoms, 2,106 k-points): 14 s on 16 vCPUs (Intel Xeon).", "r²SCAN single point with electric field gradients (10 atoms, 980 k-points): 30 s on 4 vCPUs (Intel Xeon).", "r²SCAN single point (10 atoms, 448 k-points): 39 s on 4 vCPUs (Intel Xeon).", "Together these used 8.3 vCPU-minutes."]}}